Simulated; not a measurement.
{"subject": "Diffusion of Ag in place of Ti, with one Ti vacancy, along the (131) twin boundary of TiSi2 (C54)", "series": ["Vacancies, alone or with a guest, diffusing along the (131) twin boundary of TiSi2 (C54), in which the moving element changes", "Diffusion of Ag in place of Ti, with one Ti vacancy, along grain boundaries of TiSi2 (C54), in which the boundary changes"], "method": "Plane-wave PAW r²SCAN, at a cutoff of 420 eV, with no spin–orbit coupling, zero-point energy, tunnelling or entropy. The periodic cell has 144 sites and one defect, 8.3 Å from its images. Its size is fixed, as are the atoms at its second boundary, 13.7 Å away. The perfect crystal's cell has 96 sites, and meshes that are about as dense. A learned potential proposed the defect's forms and the hops between them, some of several atoms at once, within about 4.5 Å of the boundary. An optimiser of ours then relaxed on r²SCAN's forces the forms that might be lowest, and the forms and saddles of the lowest routes, aiming at 0.03 eV/Å, on 5 k-points and with a Gaussian smearing of 0.25 eV. Those runs had no spin. It passed by those of the host's hops that the potential, corrected by the case's DFT results, put about 0.3 eV or more under their route's top. For some lesser hop it found only a path that stays under the route's top, and no saddle. Hops in which atoms pass from site to site in a ring round the cell, or that take an antisite about half its width from the rest of the defect, were left out. Each relaxed hop was traced from end to end, in steps that move no atom by more than about 1 Å, so a short one may have no points but its ends and its top. No frequencies were calculated. Each energy is a single point on 27 k-points, with a search for lower electronic states, extrapolated from a smearing of 0.15 eV. There the program solves a few k-points and interpolates to the rest, and the search's trials take a coarser mesh. The other methods are such single points on r²SCAN's deciding structures, on 27 k-points, scaled to their own volume of TiSi2: PBEsol (330 eV, lengths × 0.996) and RPBE (330 eV, lengths × 1.0114). Lengths, charges and moments are r²SCAN's. A route is a chain of hops that carries Ag on without end, at least partly along the named direction, and its migration barrier is its highest point over that defect's lowest form. A guest and its vacancy or extra atom travel together, within about half the cell's width, so routes on which they part are left out. Of the host's atoms only Ti was sent from site to site, so forms and routes with antisites weren't sought, though any that turned up count. They could raise or lower the barrier. Each migration barrier counts from the lowest state in its own cell, so where the boundary binds the mover it can have a higher one than the crystal and still carry more.", "known_errors": "In random cases without a gap, a second search, twice as hard and on another potential, changed the easiest direction's value by 0.03 eV on average (2% of the mean value), and by over 0.1 eV in 4 of 32, and the other direction's by 0.02 eV on average (1% of the mean value), and by over 0.1 eV in 3 of 32. In tests, mostly of metals' grain boundaries, a new search in a cell of about twice the area changed the easiest direction's value by 0.15 eV on average (8% of the mean value), and by over 0.1 eV in 7 of 12, and the other direction's by 0.13 eV on average (6% of the mean value), and by over 0.1 eV in 3 of 11. One ordered boundary or interface at 0 K isn't a real one, which is more disordered and has many routes. ", "lab_check": "Too few measurements could be compared to pass or fail our migration barriers in conducting compounds. The mean error of r²SCAN was 1.56 eV for 3 loosely measured activation energies of guests in films of TiN (205% of their size, with all of ours too high). Such measurements disagree widely, and a film may have open gaps between its grains.", "clean_boundary": {"method": "r²SCAN", "crystal": "C54", "disorientation_deg": 66.71, "energy_J_m2": 0.543, "excess_volume_A": -0.03, "work_of_separation_J_m2": 3.09, "roomiest_hole_radius_A": 1.89, "roomiest_hole_radius_in_the_bulk_A": 1.74, "repeat_in_coincidence_cells": 1, "found_by": "A search of 1,175 trials on interatomic potentials, ranked by the learned PET-MAD, varied the grains' slide, the boundary's number of atoms and its repeat, at the crystal's composition. r²SCAN relaxed the lowest candidates, and this is the lowest of those that ended soundly, or the simplest that ties with it."}, "doubts": ["At the boundary a lone Ti vacancy's lowest route passes through antisites in r²SCAN. Those weren't sought systematically beside the guest, so the guest's barrier may be too high, and its values don't compare with that vacancy's.", "Some of these results are doubtful; see the notes after them."], "in_the_perfect_crystal": [{"defect": "Ag in place of Ti, with one Ti vacancy", "searched": {"PET-MAD": {"starts": 30, "forms": 18, "paths": 153}, "r²SCAN": {"forms": 8, "paths": 6, "further_tops_looked_at": 7}}, "forms": [{"form": "A", "Ag": {"neighbours_A": {"Si": [2.6, 2.63, 2.64, 2.66, 2.87, 2.88, 2.89, 2.9, 2.92, 2.96], "Ti": [3.17, 3.2, 3.22]}, "next_atom_beyond_those_A": 4.15, "Voronoi_volume_A3": 16.0, "from_the_nearest_Ti_site_A": 0.04, "Bader_charge_e": -0.3}, "emptiest_Ti_site_before_it_was_emptied": {"neighbours_A": {"Si": [2.55, 2.55, 2.55, 2.55, 2.74, 2.74, 2.74, 2.74, 2.78, 2.78], "Ti": [3.19, 3.19, 3.19, 3.19]}, "next_atom_beyond_those_A": 4.18, "Voronoi_volume_A3": 14.0}, "nearest_atom_to_that_site_now_A": 2.41, "Ag_to_that_A": 3.16, "over_the_lowest_form_eV": {"r²SCAN": 0.0}}, {"form": "B", "Ag": {"neighbours_A": {"Si": [2.62, 2.63, 2.63, 2.79, 2.8, 2.89, 2.91, 2.96, 2.97, 3.01], "Ti": [3.19, 3.19, 3.2, 3.26]}, "next_atom_beyond_those_A": 3.82, "Voronoi_volume_A3": 16.4, "from_the_nearest_Ti_site_A": 0.03, "Bader_charge_e": -0.26}, "emptiest_Ti_site_before_it_was_emptied": {"neighbours_A": {"Si": [2.55, 2.55, 2.55, 2.55, 2.74, 2.74, 2.74, 2.74, 2.78, 2.78], "Ti": [3.19, 3.19, 3.19, 3.19]}, "next_atom_beyond_those_A": 4.18, "Voronoi_volume_A3": 14.0}, "nearest_atom_to_that_site_now_A": 2.34, "Ag_to_that_A": 4.85, "host_atoms_well_off_their_sites": 4, "over_the_lowest_form_eV": {"r²SCAN": 3.9}}], "main_hops": [{"hop": 1, "between_forms": ["B", "A"], "atoms_that_move_A": [["Ti", 2.33], ["Si", 1.54], ["Si", 1.31], ["Si", 0.98]], "Ti_at_the_top": {"neighbours_A": {"Si": [2.44, 2.49, 2.56, 2.64, 2.87, 3.02], "Ti": [3.08]}, "next_atom_beyond_those_A": 3.15, "Voronoi_volume_A3": 18.5, "Bader_charge_e": 1.26}, "top_over_its_two_ends_eV": {"r²SCAN": [0.08, 3.97]}, "top_over_the_lowest_form_eV": {"r²SCAN": 3.97}}, {"hop": 2, "between_forms": ["B", "one that isn't listed"], "atoms_that_move_A": [["Ti", 2.3], ["Si", 1.5], ["Si", 1.32], ["Si", 0.94]], "Ti_at_the_top": {"neighbours_A": {"Si": [2.38, 2.53, 2.57, 2.62, 2.79, 3.03], "Ag": [2.77]}, "next_atom_beyond_those_A": 3.19, "Voronoi_volume_A3": 17.0, "Bader_charge_e": 1.27}, "top_over_the_lowest_form_eV": {"r²SCAN": 3.99}}], "lowest_route_in_any_direction": {"hops_in_a_repeat": 12, "repeat_A": 8.34, "highest_hop": 2, "migration_barrier_eV": {"r²SCAN": 3.99, "PBEsol": 4.57, "RPBE": 3.93}}}], "at_the_boundary": [{"defect": "Ag in place of Ti, with one Ti vacancy", "searched": {"PET-MAD": {"starts": 128, "forms": 193, "paths": 1015}, "r²SCAN": {"forms": 49, "paths": 33, "further_tops_looked_at": 34}}, "forms": [{"form": "A", "Ag": {"height_A": 2.04, "neighbours_A": {"Si": [2.54, 2.66, 2.73, 2.8, 2.8, 2.82, 2.82, 2.84, 2.98, 3.01], "Ti": [3.08, 3.13, 3.18]}, "next_atom_beyond_those_A": 3.59, "Voronoi_volume_A3": 16.0, "from_the_nearest_Ti_site_A": 0.26, "Bader_charge_e": -0.24}, "emptiest_Ti_site_before_it_was_emptied": {"height_A": 1.81, "neighbours_A": {"Si": [2.49, 2.51, 2.57, 2.64, 2.7, 2.71, 2.73, 2.81, 2.83, 2.84]}, "next_atom_beyond_those_A": 3.13, "Voronoi_volume_A3": 14.3}, "nearest_atom_to_that_site_now_A": 2.06, "Ag_to_that_A": 4.78, "over_the_lowest_form_eV": {"r²SCAN": 0.0}}, {"form": "B", "Ag": {"height_A": 1.16, "neighbours_A": {"Si": [2.55, 2.6, 2.66, 2.68, 2.76, 2.76, 2.8, 2.83, 2.87], "Ti": [3.04, 3.15, 3.16, 3.18]}, "next_atom_beyond_those_A": 3.61, "Voronoi_volume_A3": 15.3, "from_the_nearest_Ti_site_A": 0.23, "Bader_charge_e": -0.32}, "emptiest_Ti_site_before_it_was_emptied": {"height_A": 1.81, "neighbours_A": {"Si": [2.49, 2.51, 2.57, 2.64, 2.7, 2.71, 2.73, 2.81, 2.83, 2.84]}, "next_atom_beyond_those_A": 3.13, "Voronoi_volume_A3": 14.3}, "nearest_atom_to_that_site_now_A": 2.26, "Ag_to_that_A": 3.88, "over_the_lowest_form_eV": {"r²SCAN": 0.5}}, {"form": "C", "Ag": {"height_A": 1.44, "neighbours_A": {"Si": [2.53, 2.58, 2.62, 2.7, 2.71, 2.75, 2.87, 2.87, 2.97], "Ti": [3.06, 3.1, 3.19, 3.23, 3.32]}, "next_atom_beyond_those_A": 4.07, "Voronoi_volume_A3": 15.4, "from_the_nearest_Ti_site_A": 0.14, "Bader_charge_e": -0.32}, "emptiest_Ti_site_before_it_was_emptied": {"height_A": 0.96, "neighbours_A": {"Si": [2.52, 2.57, 2.57, 2.59, 2.59, 2.65, 2.71, 2.74, 2.77]}, "next_atom_beyond_those_A": 3.11, "Voronoi_volume_A3": 14.2}, "nearest_atom_to_that_site_now_A": 2.32, "Ag_to_that_A": 4.96, "over_the_lowest_form_eV": {"r²SCAN": 0.95}}, {"form": "D", "Ag": {"height_A": 0.54, "neighbours_A": {"Si": [2.56, 2.59, 2.85, 2.86, 2.91, 2.98, 3.0, 3.21], "Ti": [2.69, 2.71, 2.83, 2.96]}, "next_atom_beyond_those_A": 3.44, "Voronoi_volume_A3": 16.8, "from_the_nearest_Ti_site_A": 2.1, "Bader_charge_e": -0.35}, "antisites": ["Ag on Si, 2.6 Å from the empty site", "Si on Ti, 4.9 Å from the empty site"], "element_of_the_empty_site": "Ti", "emptiest_Ti_site_before_it_was_emptied": {"height_A": 0.96, "neighbours_A": {"Si": [2.52, 2.57, 2.57, 2.59, 2.59, 2.65, 2.71, 2.74, 2.77]}, "next_atom_beyond_those_A": 3.11, "Voronoi_volume_A3": 14.2}, "nearest_atom_to_that_site_now_A": 0.48, "Ag_to_that_A": 2.9, "host_atoms_well_off_their_sites": 1, "over_the_lowest_form_eV": {"r²SCAN": 1.05}}, {"form": "E", "Ag": {"height_A": 1.26, "neighbours_A": {"Si": [2.49, 2.58, 2.59, 2.63, 2.72, 2.76, 2.79, 2.81, 2.89], "Ti": [3.0, 3.13, 3.15]}, "next_atom_beyond_those_A": 3.58, "Voronoi_volume_A3": 15.0, "from_the_nearest_Ti_site_A": 0.36, "Bader_charge_e": -0.4}, "emptiest_Ti_site_before_it_was_emptied": {"height_A": 1.34, "neighbours_A": {"Si": [2.5, 2.54, 2.55, 2.56, 2.6, 2.63, 2.69, 2.72, 2.78], "Ti": [3.11, 3.13, 3.16, 3.18, 3.25]}, "next_atom_beyond_those_A": 4.08, "Voronoi_volume_A3": 14.0}, "nearest_atom_to_that_site_now_A": 2.34, "Ag_to_that_A": 3.23, "over_the_lowest_form_eV": {"r²SCAN": 1.09}}, {"form": "F", "Ag": {"height_A": 0.56, "neighbours_A": {"Si": [2.65, 2.72, 2.73, 2.76, 2.78, 2.78, 2.84, 2.95, 2.96, 3.02], "Ti": [2.93, 3.08, 3.11]}, "next_atom_beyond_those_A": 3.58, "Voronoi_volume_A3": 16.0, "from_the_nearest_Ti_site_A": 0.33, "Bader_charge_e": -0.27}, "emptiest_Ti_site_before_it_was_emptied": {"height_A": 0.41, "neighbours_A": {"Si": [2.55, 2.56, 2.6, 2.62, 2.62, 2.66, 2.67, 2.7, 2.74, 2.78], "Ti": [3.14, 3.16, 3.25, 3.25]}, "next_atom_beyond_those_A": 4.14, "Voronoi_volume_A3": 14.0}, "nearest_atom_to_that_site_now_A": 2.16, "Ag_to_that_A": 4.66, "over_the_lowest_form_eV": {"r²SCAN": 1.47}}, {"form": "G", "Ag": {"height_A": 0.47, "neighbours_A": {"Si": [2.64, 2.7, 2.72, 2.8, 2.8, 2.83, 2.85, 2.88, 2.92, 2.96], "Ti": [3.02, 3.12, 3.31, 3.45]}, "next_atom_beyond_those_A": 3.96, "Voronoi_volume_A3": 16.1, "from_the_nearest_Ti_site_A": 0.17, "Bader_charge_e": -0.24}, "emptiest_Ti_site_before_it_was_emptied": {"height_A": 2.62, "neighbours_A": {"Si": [2.51, 2.55, 2.56, 2.57, 2.69, 2.72, 2.74, 2.75, 2.8, 2.85], "Ti": [3.11, 3.19, 3.22, 3.23]}, "next_atom_beyond_those_A": 4.09, "Voronoi_volume_A3": 14.1}, "nearest_atom_to_that_site_now_A": 2.26, "Ag_to_that_A": 4.91, "over_the_lowest_form_eV": {"r²SCAN": 1.52}}, {"form": "H", "Ag": {"height_A": 0.47, "neighbours_A": {"Si": [2.65, 2.69, 2.7, 2.75, 2.76, 2.84, 2.88, 2.93, 2.95, 2.98], "Ti": [2.96, 3.14, 3.16, 3.42]}, "next_atom_beyond_those_A": 3.85, "Voronoi_volume_A3": 16.0, "from_the_nearest_Ti_site_A": 0.24, "Bader_charge_e": -0.25}, "emptiest_Ti_site_before_it_was_emptied": {"height_A": 3.23, "neighbours_A": {"Si": [2.54, 2.54, 2.55, 2.56, 2.63, 2.71, 2.75, 2.75, 2.79, 2.81], "Ti": [3.14, 3.21, 3.22, 3.22]}, "next_atom_beyond_those_A": 4.11, "Voronoi_volume_A3": 14.0}, "nearest_atom_to_that_site_now_A": 2.19, "Ag_to_that_A": 4.48, "over_the_lowest_form_eV": {"r²SCAN": 1.7}}, {"form": "I", "Ag": {"height_A": 2.67, "neighbours_A": {"Si": [2.56, 2.66, 2.68, 2.79, 2.88, 2.89, 2.91, 2.91, 2.94, 2.95], "Ti": [3.04, 3.09, 3.26, 3.28]}, "next_atom_beyond_those_A": 4.05, "Voronoi_volume_A3": 16.0, "from_the_nearest_Ti_site_A": 0.2, "Bader_charge_e": -0.24}, "emptiest_Ti_site_before_it_was_emptied": {"height_A": 0.41, "neighbours_A": {"Si": [2.55, 2.56, 2.6, 2.62, 2.62, 2.66, 2.67, 2.7, 2.74, 2.78], "Ti": [3.14, 3.16, 3.25, 3.25]}, "next_atom_beyond_those_A": 4.14, "Voronoi_volume_A3": 14.0}, "nearest_atom_to_that_site_now_A": 1.97, "Ag_to_that_A": 4.71, "over_the_lowest_form_eV": {"r²SCAN": 1.75}}], "main_hops": [{"hop": 1, "between_forms": ["D", "C"], "atoms_that_move_A": [["Ti", 3.07], ["Ag", 2.73], ["Si", 2.62]], "Ag_at_the_top": {"height_A": 0.46, "neighbours_A": {"Si": [2.44, 2.53, 2.56, 2.58, 2.61], "Ti": [2.72, 2.82, 2.86, 2.99]}, "next_atom_beyond_those_A": 3.16, "Voronoi_volume_A3": 14.9, "Bader_charge_e": -0.67}, "top_over_its_two_ends_eV": {"r²SCAN": [2.51, 2.61]}, "top_over_the_lowest_form_eV": {"r²SCAN": 3.56}}, {"hop": 2, "between_forms": ["C", "one that isn't listed"], "atoms_that_move_A": [["Ti", 3.89]], "Ti_at_the_top": {"height_A": 0.2, "neighbours_A": {"Si": [2.44, 2.47, 2.58, 2.68, 2.74], "Ti": [2.91, 2.95]}, "next_atom_beyond_those_A": 3.14, "Voronoi_volume_A3": 17.7, "Bader_charge_e": 1.22}, "top_over_the_lowest_form_eV": {"r²SCAN": 3.74}}, {"hop": 3, "between_forms": ["one that isn't listed", "one that isn't listed"], "atoms_that_move_A": [["Ti", 3.19]], "Ti_at_the_top": {"height_A": 1.59, "neighbours_A": {"Si": [2.45, 2.47, 2.47, 2.49, 2.66]}, "next_atom_beyond_those_A": 3.05, "Voronoi_volume_A3": 17.5, "Bader_charge_e": 1.23}, "top_over_the_lowest_form_eV": {"r²SCAN": 3.78}}, {"hop": 4, "between_forms": ["E", "B"], "atoms_that_move_A": [["Ti", 3.25]], "Ti_at_the_top": {"height_A": 1.57, "neighbours_A": {"Si": [2.4, 2.42, 2.46, 2.54, 2.79, 2.92]}, "next_atom_beyond_those_A": 3.1, "Voronoi_volume_A3": 17.6, "Bader_charge_e": 1.23}, "top_over_its_two_ends_eV": {"r²SCAN": [2.71, 3.3]}, "top_over_the_lowest_form_eV": {"r²SCAN": 3.8}}, {"hop": 5, "between_forms": ["I", "G"], "atoms_that_move_A": [["Ag", 4.78], ["Si", 0.81]], "Ag_at_the_top": {"height_A": 0.38, "neighbours_A": {"Si": [2.27, 2.32, 2.37]}, "next_atom_beyond_those_A": 2.67, "Voronoi_volume_A3": 18.6}, "top_over_its_two_ends_eV": {"r²SCAN": [2.7, 2.93]}, "top_over_the_lowest_form_eV": {"r²SCAN": 4.45}}, {"hop": 6, "between_forms": ["F", "H"], "atoms_that_move_A": [["Ti", 3.2]], "Ti_at_the_top": {"height_A": 2.05, "neighbours_A": {"Si": [2.43, 2.49, 2.53, 2.6, 2.7, 2.79, 2.95, 3.07], "Ti": [2.94]}, "next_atom_beyond_those_A": 3.38, "Voronoi_volume_A3": 16.4, "Bader_charge_e": 1.26}, "top_over_its_two_ends_eV": {"r²SCAN": [3.23, 3.0]}, "top_over_the_lowest_form_eV": {"r²SCAN": 4.7}}], "lowest_route_along_[10-1]": {"highest_hop": 4, "migration_barrier_eV": {"r²SCAN": 3.8, "PBEsol": 3.78, "RPBE": 3.51}}, "lowest_route_along_the_normal_to_[10-1]": {"hops_in_a_repeat": 27, "repeat_A": {"[10-1]": 3.51, "normal to [10-1]": 7.48}, "highest_hop": 6, "migration_barrier_eV": {"r²SCAN": 4.7, "PBEsol": 4.72, "RPBE": 4.37}}}], "result": {"in the perfect crystal": {"migration_barrier_eV": {"r²SCAN": 3.99, "PBEsol": 4.57, "RPBE": 3.93}}, "along [10-1]": {"migration_barrier_eV": {"r²SCAN": 3.8, "PBEsol": 3.78, "RPBE": 3.51}}, "along the normal to [10-1]": {"migration_barrier_eV": {"r²SCAN": 4.7, "PBEsol": 4.72, "RPBE": 4.37}}, "segregation_energy_eV_negative_if_bound": {"r²SCAN": -1.43, "PBEsol": -1.41, "RPBE": -1.38}, "easiest_top_over_the_lowest_state_in_the_perfect_crystal_eV": {"r²SCAN": 2.37, "PBEsol": 2.37, "RPBE": 2.14}, "easiest_direction_less_the_perfect_crystal_eV": {"r²SCAN": -0.2, "RPBE": -0.41}, "with_the_segregation_energy_counted": {"about": "That difference plus the segregation energy is the change in the activation energy of the flux that this defect carries, while it's dilute and in equilibrium with the perfect crystal. A strongly bound one soon fills its sites, and then gains less. Another defect may carry more.", "easiest_direction_less_the_perfect_crystal_eV": {"r²SCAN": -1.62, "RPBE": -1.79}}, "log10_rates": {"about": "The common logarithm of (kT/h) exp(−E/kT), per second, with that migration barrier as E. The prefactor is assumed, and entropies and correlation are left out, so it may be off by a few powers of ten. It's for a defect that is already there.", "at_100_C": {"easiest direction": {"r²SCAN": -38.4, "PBEsol": -38.2, "RPBE": -34.5, "spread": 3.9}, "perfect crystal": {"r²SCAN": -41.0, "PBEsol": -48.8, "RPBE": -40.2, "spread": 8.6}}, "at_400_C": {"easiest direction": {"r²SCAN": -15.3, "PBEsol": -15.2, "RPBE": -13.1, "spread": 2.2}, "perfect crystal": {"r²SCAN": -16.7, "PBEsol": -21.1, "RPBE": -16.3, "spread": 4.8}}}}, "structures": {"of": "Ag in place of Ti, with one Ti vacancy, at the boundary, relaxed in r²SCAN", "cell_A": [[6.2638, 7.4844, 0.0], [-3.5063, 7.4844, 0.0], [0.0, 0.0, 27.4326]], "boundary_at_z_A": 13.72, "symbols": "Si Si Si Si Si Si Si Si Si Si Si Si Si Si Si Si Ti Ti Ti Ti Ti Ti Ti Ti Si Si Si Si Si Si Si Si Si Si Si Si Si Si Si Si Si Si Si Si Si Si Si Si Si Si Si Si Si Si Si Si Si Si Si Si Si Si Si Si Si Si Si Si Si Si Si Si Si Si Si Si Si Si Si Si Si Si Si Si Si Si Si Si Si Si Si Si Si Si Si Si Si Si Si Si Si Si Si Si Ti Ti Ti Ti Ti Ti Ti Ti Ti Ti Ti Ti Ti Ti Ti Ti Ti Ti Ti Ti Ti Ti Ti Ti Ti Ti Ti Ti Ti Ti Ti Ti Ti Ti Ti Ti Ti Ti Ag", "lowest_form_A": [[5.22, 5.35, 0.4], [2.6, 0.58, 0.45], [0.2, 0.77, 0.92], [3.83, 3.39, 1.12], [1.33, 4.38, 25.55], [2.51, 1.89, 25.68], [2.54, 6.44, 25.9], [4.92, 1.69, 26.01], [6.6, 12.84, 0.4], [3.98, 8.06, 0.45], [1.58, 8.26, 0.92], [5.21, 10.88, 1.12], [2.71, 11.86, 25.55], [3.89, 9.37, 25.68], [3.92, 13.92, 25.9], [6.3, 9.17, 26.01], [1.4, 2.96, 0.41], [2.74, 5.87, 0.96], [4.99, 6.91, 25.63], [3.79, 4.06, 26.09], [2.78, 10.45, 0.41], [4.12, 13.36, 0.96], [6.37, 14.4, 25.63], [5.17, 11.55, 26.09], [2.58, 1.94, 2.66], [1.45, 4.5, 2.73], [3.88, 4.83, 3.23], [2.68, 7.36, 3.3], [1.41, 5.99, 4.96], [3.77, 1.04, 5.01], [1.32, 1.36, 5.5], [5.04, 3.89, 5.56], [3.76, 2.5, 7.23], [2.58, 5.05, 7.31], [5.01, 5.37, 7.79], [2.48, 0.44, 7.87], [2.58, 6.51, 9.51], [4.9, 1.54, 9.6], [2.5, 1.91, 9.98], [1.32, 4.43, 10.13], [4.89, 3.23, 11.81], [3.73, 5.66, 11.99], [4.05, 0.99, 12.26], [1.33, 5.89, 12.31], [1.06, 2.02, 14.09], [3.67, 6.93, 14.18], [6.06, 6.7, 14.71], [2.43, 4.07, 14.84], [3.69, 5.54, 16.38], [4.84, 3.0, 16.43], [2.4, 2.66, 16.94], [3.59, 0.12, 17.02], [4.86, 1.51, 18.68], [2.5, 6.47, 18.72], [4.95, 6.12, 19.23], [1.23, 3.59, 19.29], [2.51, 5.0, 20.93], [3.68, 2.46, 21.01], [1.24, 2.11, 21.52], [3.77, 7.07, 21.58], [3.66, 0.98, 23.25], [1.36, 5.95, 23.28], [3.81, 5.59, 23.77], [4.94, 3.08, 23.84], [3.96, 9.43, 2.66], [2.82, 11.98, 2.72], [5.26, 12.31, 3.23], [4.06, 14.85, 3.29], [2.79, 13.47, 4.95], [5.14, 8.52, 5.0], [2.69, 8.85, 5.5], [6.41, 11.38, 5.56], [5.12, 9.98, 7.2], [3.96, 12.5, 7.27], [6.4, 12.87, 7.81], [3.85, 7.9, 7.88], [3.96, 13.93, 9.39], [6.18, 9.06, 9.45], [3.82, 9.34, 10.17], [2.69, 11.92, 10.13], [6.26, 10.63, 11.87], [5.14, 13.06, 12.0], [4.66, 8.39, 12.26], [2.7, 13.27, 12.31], [2.4, 9.53, 13.99], [5.04, 14.41, 14.23], [7.45, 14.19, 14.65], [3.81, 11.56, 14.86], [5.07, 13.03, 16.38], [6.21, 10.48, 16.44], [3.77, 10.14, 16.94], [4.96, 7.61, 17.02], [6.23, 8.99, 18.68], [3.88, 13.95, 18.73], [6.33, 13.6, 19.23], [2.61, 11.08, 19.29], [3.89, 12.48, 20.93], [5.05, 9.94, 21.02], [2.62, 9.6, 21.52], [5.15, 14.56, 21.58], [5.04, 8.47, 23.25], [2.73, 13.44, 23.28], [5.18, 13.08, 23.77], [6.32, 10.56, 23.84], [5.13, 6.97, 2.62], [5.03, 2.37, 3.24], [2.59, 3.51, 4.99], [3.86, 6.37, 5.54], [0.04, 0.01, 7.24], [1.31, 2.89, 7.84], [3.75, 4.05, 9.54], [5.03, 6.89, 10.13], [2.45, 3.39, 12.39], [4.86, 4.54, 14.13], [3.55, 1.63, 14.72], [1.14, 0.52, 16.36], [1.25, 5.13, 16.96], [3.67, 3.98, 18.7], [2.41, 1.11, 19.26], [6.22, 7.47, 20.98], [4.95, 4.6, 21.55], [2.51, 3.46, 23.24], [1.23, 0.6, 23.87], [6.51, 14.45, 2.62], [6.4, 9.86, 3.23], [3.97, 10.99, 4.99], [5.24, 13.86, 5.53], [1.42, 7.51, 7.26], [2.69, 10.37, 7.86], [5.12, 11.51, 9.55], [6.39, 14.38, 10.15], [3.84, 10.93, 12.39], [6.24, 12.0, 14.14], [4.89, 9.13, 14.7], [2.51, 8.01, 16.32], [2.62, 12.61, 16.97], [5.05, 11.46, 18.7], [3.79, 8.6, 19.26], [7.6, 14.95, 20.98], [6.33, 12.08, 21.55], [3.88, 10.95, 23.25], [2.61, 8.09, 23.87], [1.15, 0.58, 11.67]], "top_of_the_easiest_route_A": [[5.22, 5.35, 0.4], [2.6, 0.58, 0.45], [0.2, 0.77, 0.92], [3.83, 3.39, 1.12], [1.33, 4.38, 25.55], [2.51, 1.89, 25.68], [2.54, 6.44, 25.9], [4.92, 1.69, 26.01], [6.6, 12.84, 0.4], [3.98, 8.06, 0.45], [1.58, 8.26, 0.92], [5.21, 10.88, 1.12], [2.71, 11.86, 25.55], [3.89, 9.37, 25.68], [3.92, 13.92, 25.9], [6.3, 9.17, 26.01], [1.4, 2.96, 0.41], [2.74, 5.87, 0.96], [4.99, 6.91, 25.63], [3.79, 4.06, 26.09], [2.78, 10.45, 0.41], [4.12, 13.36, 0.96], [6.37, 14.4, 25.63], [5.17, 11.55, 26.09], [2.6, 1.95, 2.66], [1.47, 4.51, 2.73], [3.91, 4.84, 3.22], [2.71, 7.38, 3.28], [1.47, 6.01, 4.95], [3.82, 1.05, 4.99], [1.37, 1.39, 5.46], [5.09, 3.93, 5.54], [3.85, 2.52, 7.2], [2.67, 5.07, 7.27], [5.11, 5.43, 7.78], [2.57, 0.43, 7.8], [2.7, 6.56, 9.49], [5.08, 1.61, 9.59], [2.63, 1.87, 9.78], [1.41, 4.46, 10.01], [4.82, 3.15, 11.77], [3.75, 5.48, 11.89], [4.14, 0.84, 12.38], [1.36, 5.88, 12.29], [0.72, 1.87, 14.22], [3.48, 6.83, 14.11], [5.88, 6.68, 14.69], [2.33, 4.13, 14.78], [3.57, 5.47, 16.44], [4.77, 2.98, 16.6], [2.21, 2.63, 17.08], [3.49, -0.02, 17.17], [4.76, 1.49, 18.68], [2.43, 6.42, 18.75], [4.88, 6.09, 19.25], [1.15, 3.55, 19.34], [2.45, 4.97, 20.95], [3.62, 2.42, 21.03], [1.18, 2.08, 21.55], [3.73, 7.05, 21.6], [3.64, 0.97, 23.26], [1.32, 5.93, 23.29], [3.78, 5.58, 23.78], [4.92, 3.06, 23.84], [3.98, 9.44, 2.66], [2.84, 11.99, 2.73], [5.29, 12.32, 3.21], [4.09, 14.86, 3.27], [2.84, 13.5, 4.95], [5.2, 8.54, 5.0], [2.76, 8.88, 5.49], [6.46, 11.4, 5.53], [5.21, 10.02, 7.2], [4.04, 12.58, 7.28], [6.49, 12.91, 7.74], [3.95, 7.94, 7.85], [4.04, 14.0, 9.43], [6.44, 9.16, 9.62], [4.01, 9.48, 10.05], [2.77, 11.98, 10.15], [6.29, 10.88, 11.7], [5.1, 13.18, 11.9], [5.53, 8.62, 12.34], [2.66, 13.35, 12.36], [2.31, 9.5, 13.91], [4.84, 14.53, 14.0], [7.39, 14.02, 14.79], [3.72, 11.5, 14.84], [4.99, 13.01, 16.3], [6.08, 10.42, 16.44], [3.67, 10.12, 16.95], [4.84, 7.57, 17.05], [6.15, 8.95, 18.69], [3.8, 13.89, 18.73], [6.25, 13.56, 19.28], [2.54, 11.05, 19.3], [3.84, 12.45, 20.95], [5.0, 9.91, 21.03], [2.56, 9.57, 21.53], [5.11, 14.53, 21.61], [5.02, 8.45, 23.25], [2.7, 13.42, 23.28], [5.16, 13.06, 23.79], [6.3, 10.54, 23.85], [5.15, 6.98, 2.62], [5.06, 2.39, 3.22], [2.65, 3.53, 4.98], [3.91, 6.41, 5.52], [0.12, 0.07, 7.24], [1.39, 2.92, 7.75], [3.85, 4.05, 9.49], [5.12, 6.96, 10.18], [1.96, 1.82, 12.15], [4.77, 4.43, 14.13], [1.02, 0.43, 16.41], [1.14, 5.05, 17.01], [3.59, 3.94, 18.73], [2.33, 1.06, 19.3], [6.17, 7.44, 20.99], [4.9, 4.57, 21.56], [2.48, 3.45, 23.26], [1.2, 0.59, 23.88], [6.53, 14.46, 2.62], [6.43, 9.87, 3.21], [4.02, 11.02, 4.98], [5.29, 13.88, 5.49], [1.52, 7.54, 7.23], [2.77, 10.43, 7.81], [5.22, 11.6, 9.48], [6.51, 14.44, 10.1], [2.97, 8.06, 11.81], [3.86, 10.96, 12.35], [6.18, 11.96, 14.08], [4.64, 9.01, 14.76], [2.4, 7.97, 16.4], [2.54, 12.6, 16.92], [4.98, 11.43, 18.71], [3.71, 8.57, 19.27], [7.55, 14.92, 21.0], [6.28, 12.05, 21.57], [3.86, 10.93, 23.25], [2.58, 8.07, 23.87], [3.46, 1.63, 14.9]]}, "notes_on_the_results": {"doubts": ["For Ag in place of Ti, with one Ti vacancy, at the boundary: in this narrow cell it can travel through its periodic image, by a closed row of displaced atoms or by leaving a part of itself behind, which is no lone defect's route. Such forms, and the hops whose proposed paths do so, were set aside. ", "For Ag in place of Ti, with one Ti vacancy, at the boundary: its route along [10-1] passes a form with an atom on another element's site, and such routes weren't sought systematically."]}, "run_times": ["search for forms and paths on the learned potential PET-MAD, 2 runs (143 atoms): 2,403 to 4,947 s each on 16 vCPUs (AMD EPYC, Intel Xeon).", "r²SCAN relaxations of forms, paths and saddles in the DFT code, 26 runs (143 atoms): 15 to 377 s each on one H100.", "force constants on the learned potential PET-MAD, from which DFT's optimiser starts, 17 runs (143 atoms): 37 to 328 s each on 8 vCPUs (AMD EPYC, Intel Xeon).", "search for forms and paths on the learned potential PET-MAD, 34 runs (95 to 143 atoms): 2 to 2,790 s each on 8 vCPUs (AMD EPYC, Intel Xeon).", "r²SCAN single point, with a search for lower electronic states, in the DFT code, 16 runs (143 to 144 atoms): 32 to 41 s each on one H100.", "PBEsol stresses of the perfect crystal, for its lattice, in the DFT code (6 atoms): 76 s on 16 vCPUs (AMD EPYC).", "PBEsol single point, with a search for lower electronic states, in the DFT code, 4 runs (143 atoms): 17 to 24 s each on one H100.", "RPBE stresses of the perfect crystal, for its lattice, in the DFT code (6 atoms): 59 s on 16 vCPUs (AMD EPYC).", "RPBE single point, with a search for lower electronic states, in the DFT code, 4 runs (143 atoms): 18 to 22 s each on one H100.", "PBEsol single point, with a search for lower electronic states, in the DFT code (144 atoms): 19 s on one H200.", "RPBE single point, with a search for lower electronic states, in the DFT code (144 atoms): 22 s on one H200.", "r²SCAN relaxations of forms, paths and saddles in the DFT code, 19 runs (95 atoms): 105 to 4,533 s each on 8 vCPUs (AMD EPYC 9755).", "r²SCAN single point, with a search for lower electronic states, in the DFT code, 5 runs (95 to 96 atoms): 249 to 677 s each on 8 vCPUs (AMD EPYC, AMD EPYC 9755).", "PBEsol single point, with a search for lower electronic states, in the DFT code, 4 runs (95 to 96 atoms): 115 to 217 s each on 8 vCPUs (AMD EPYC, AMD EPYC 9755).", "RPBE single point, with a search for lower electronic states, in the DFT code, 4 runs (95 to 96 atoms): 99 to 191 s each on 8 vCPUs (AMD EPYC, AMD EPYC 9755)."]}